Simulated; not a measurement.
{"formula": "LiPdF4", "space_group": "P2_1/c", "property": "magnetic ordering temperature, exchange couplings and magnons", "method": {"name": "r²SCAN fit to collinear orders' energies, with a classical Monte Carlo", "program": "The DFT code and UppASD 6.0.2", "known_error": "On insulators in our tests, it came within a quarter of the measured ordering temperature for 8 of 17, and was mostly too high."}, "notes": ["The couplings are from the energies of collinear orders, with the relaxed crystal held. 21 runs were made, in cells of up to 24 atoms. The k-meshes have 32 to 64 points.", "The Curie–Weiss temperature is much rougher than an ordering temperature, and can have the wrong sign where couplings compete.", "A coupling's neighbours are the number of such pairs that an atom of its first site has, on average.", "With the same couplings, quantum spins S would have mean-field and Curie–Weiss temperatures (S + 1)/S times as large as these classical ones.", "The remaining notes are on the crystal's structure and ground state.", "r²SCAN can choose the wrong magnetic order, or give one to a crystal that really has none."], "caution": "Some of these results are doubtful; see the notes after them.", "values": {"neel_temperature_K": 40, "mean_field_temperature_K": 85, "curie_weiss_temperature_K": -74, "model_keeps_the_order": true, "magnon_bandwidth_meV": 46, "fastest_magnon_speed_km_per_s": 21, "mean_spins_with_what_they_induce_μB": {"Pd": 1.0}, "chief_couplings": [{"pair": "Pd–Pd", "distance_Å": 3.75, "neighbours": 4, "spins": "opposed", "J_meV": -5.14}, {"pair": "Pd–Pd", "distance_Å": 7.51, "neighbours": 2, "spins": "parallel", "J_meV": 0.67}]}, "structure": {"cell": {"a": 5.541, "b": 4.681, "c": 5.869, "beta": 113.98}, "sites": [["Li", "2a", 0, 0, 0], ["Pd", "2d", 0.5, 0, 0.5], ["F", "4e", 0.1637, 0.195, 0.3436], ["F", "4e", 0.3392, 0.7086, 0.6392]], "relaxed_in": "r²SCAN", "starting_structure": "a calculated one from the Open Quantum Materials Database"}, "ground_state": {"method": "r²SCAN", "program": "dft", "energy_above_hull_meV_per_atom": 15, "magnetic_order": "antiferromagnetic"}, "notes_on_the_results": {"notes": ["They are fitted to E = −Σ J e·e over pairs of unit vectors, so a positive J favours parallel spins. There are 8 couplings, out to 7.5 Å, which take in those of longer bonds. Of the couplings, 6 are too small to tell from none, and taken as none. The fit has no separate term for 2 bonds within that reach, the shortest at 7.25 Å, so their couplings are either missing or taken in by others. The fit misses the energies by 0.25 meV per spin, where those energies span 21 meV per spin. With only 7 of the couplings it misses by 0.54, so the others may be standing in for something else, and the results are rough.", "All of one atom's couplings add up to: Pd +21.9 meV. In such a sum each counts as positive where it favours this order. In the model, parallel spins lie 21 meV per spin above this order, with the structure held.", "In the model this order is stable against every small turn, so no spiral, canting or other order lies lower.", "In one direction its order has next to no stiffness, since its layers or chains are hardly coupled or since couplings cancel, and a lone layer or chain of such spins never quite orders. So the Monte Carlo's figure is only an estimate: the temperature at which the order spreads across the finite sample that was simulated, or across one of its layers. Whether and where the real crystal orders would depend on its anisotropy and on quantum fluctuations, which are left out.", "The magnons are from linear spin-wave theory without anisotropy. The long waves' speed in the slowest direction couldn't be settled.", "The remaining notes are on the crystal's structure and ground state.", "Without a U, the gap in r²SCAN of a compound with moments on an open d shell can be several times too narrow."]}, "run_times": {"this_property": ["r²SCAN single point, 15 runs (spin-polarised): from 19 s (12 atoms, 64 k-points) to 37 s (24 atoms, 32 k-points) on 4 vCPUs (Intel Xeon), summing to 7.3 min.", "r²SCAN single point, 6 runs (24 atoms, 32 k-points, spin-polarised): 5 to 23 s each on 16 vCPUs, summing to 68 s.", "UppASD, classical Heisenberg Monte Carlo temperature scan with the model's ground state and spin waves (4 spins and 12 couplings per cell, supercells of some thousands of spins): 38 s on 16 vCPUs (AMD EPYC).", "Together these used 58 vCPU-minutes."]}}